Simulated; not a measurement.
{"formula": "KNa2CrF6", "space_group": "P2_1/c", "property": "magnetic ordering temperature, exchange couplings and magnons", "method": {"name": "r²SCAN+U (U = 1 eV on Cr) fit to collinear orders' energies, with a classical Monte Carlo", "program": "The DFT code and UppASD 6.0.2", "known_error": "On oxides and fluorides with a U it was mostly too low, and came within a quarter of the measured ordering temperature for 7 of 9 in our first test but only 1 of 11 in a second, where it gave 0.1 to 2 times the measured one, and it was far too high for a ferromagnetic iodide."}, "notes": ["These values belong to the calculated collinear order, which may well not be the real one, and another order would have others.", "The couplings are from the energies of collinear orders, with the relaxed crystal held. 17 runs were made, in cells of up to 40 atoms. The k-meshes have 16 to 36 points.", "The remaining notes are on the crystal's structure and ground state.", "In our tests on five chlorides and bromides, the gap in r²SCAN with a U was up to 1.5 eV too narrow. We have tested no fluoride, whose gap may be several eV too narrow.", "r²SCAN+U can choose the wrong magnetic order, or give one to a crystal that really has none."], "caution": "The crystal's structure or ground state is in some doubt; see the notes after the results.", "structure": {"cell": {"a": 5.618, "b": 6.071, "c": 9.848, "beta": 123.82}, "sites": [["K", "2a", 0, 0, 0], ["Na", "4e", 0.2148, 0.0282, 0.7166], ["Cr", "2d", 0.5, 0, 0.5], ["F", "4e", 0.1835, 0.1463, 0.4796], ["F", "4e", 0.2382, 0.7369, 0.8735], ["F", "4e", 0.4313, 0.1376, 0.3049]], "relaxed_in": "r²SCAN+U (U = 1 eV on Cr)", "starting_structure": "a calculated one from the Alexandria database"}, "values": {"curie_temperature_K": null}, "ground_state": {"method": "r²SCAN+U", "program": "dft", "energy_above_hull_meV_per_atom": 46, "magnetic_order": "ferromagnetic", "kind_of_order_is_decided_in_this_method": false}, "notes_on_the_results": {"notes": ["They are fitted to E = −Σ J e·e over pairs of unit vectors, so a positive J favours parallel spins. There are 6 couplings, out to 8.3 Å, which take in those of longer bonds. The fit has no separate term for one bond within that reach, at 8.27 Å, so its coupling is either missing or taken in by others. The fit misses the energies by 0.00 meV per spin, where those energies span 0.06 meV per spin. The spins are Cr 3.0 μB, by the orders' net moments.", "No coupling reaches 0.01 meV, so its spins are as good as free, and there are no values.", "The remaining notes are on the crystal's structure and ground state.", "The magnetic order is undecided, since the lowest states are too close to rank with confidence."]}, "run_times": {"this_property": ["r²SCAN+U single point, 16 runs (spin-polarised): from 6 s to 28 s (both of those: 40 atoms, 16 k-points) on 16 vCPUs, summing to 4.7 min.", "r²SCAN+U single point (20 atoms, 36 k-points, spin-polarised): 26 s on 4 vCPUs (Intel Xeon).", "Together these used 76 vCPU-minutes."]}}